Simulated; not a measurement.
{"formula": "NaAlO2", "space_group": "Pna2_1", "property": "dielectric response", "method": {"name": "r²SCAN perturbation theory, at 0 K", "program": "dft", "known_error": "In our tests against measurements, in r²SCAN, electronic permittivities of main-group and closed-shell compounds were typically 4% too high (65 crystals), and static ones under 20 were 4% off (85, mostly measured at room temperature)."}, "notes": ["The indices and the reflectance, at normal incidence, hold well below the gap and above the vibrations, and the polarisability is by Clausius and Mossotti's relation. A single permittivity is a mean over directions, and the single index and the reflectance follow from the mean electronic permittivity. The principal indices are listed lowest first, and the birefringence is their spread.", "Tensors have x along a and y in the plane of a and b, and a Born tensor is that of the atom at its site's listed position, with a row for each direction of the field. An element's sites are numbered in the structure's order.", "The listed frequencies are harmonic, at Γ and transverse, with each degenerate set given once. Stability away from Γ wasn't calculated.", "The static permittivity is for a cell that keeps its shape, so it leaves out any part from a piezoelectric strain.", "The remaining notes are on the crystal's structure and ground state.", "The gap in r²SCAN is typically 20 to 30% too narrow, by our tests."], "structure": {"cell": {"a": 5.388, "b": 7.007, "c": 5.202}, "sites": [["Na", "4a", 0.0674, 0.1227, 0], ["Al", "4a", 0.0621, 0.6259, 0.0174], ["O", "4a", 0.0333, 0.5785, 0.3487], ["O", "4a", 0.1229, 0.1728, 0.4454]], "relaxed_in": "r²SCAN", "starting_structure": "a calculated one from the Materials Project"}, "values": {"static_permittivity": 5.52, "electronic_permittivity": 2.49, "ionic_permittivity": 3.03, "refractive_index": 1.58, "principal_refractive_indices": [1.57, 1.582, 1.585], "birefringence": 0.015, "reflectance_below_the_gap": 0.05, "electronic_polarisability_Å3_per_formula_unit": 3.9, "static_permittivity_tensor": [[5.62, 0, 0], [0, 4.78, 0], [0, 0, 6.17]], "electronic_permittivity_tensor": [[2.51, 0, 0], [0, 2.47, 0], [0, 0, 2.5]], "born_charges_e": [{"site": "Na", "mean": 1.04, "tensor": [[1.04, -0.01, -0.01], [-0.01, 1.03, -0.01], [0, -0.01, 1.06]]}, {"site": "Al", "mean": 2.44, "tensor": [[2.47, -0.06, -0.04], [0.13, 2.4, -0.09], [0.03, 0.11, 2.45]]}, {"site": "O1", "mean": -1.74, "tensor": [[-1.4, -0.09, 0.11], [-0.16, -1.72, 0.38], [0.12, 0.38, -2.1]]}, {"site": "O2", "mean": -1.75, "tensor": [[-2.11, 0.4, -0.04], [0.39, -1.71, -0.07], [-0.02, -0.07, -1.42]]}], "infrared_active_frequencies_cm-1": [139, 145, 186, 191, 198, 200, 202, 222, 248, 251, 267, 268, 290, 299, 326, 336, 373, 417, 420, 435, 450, 456, 553, 619, 622, 637, 663, 790, 793, 798, 820, 824, 876], "permittivity_that_each_adds": [0.01, 0.01, 0.1, 0.04, 0.01, 0.01, 0.58, 0.42, 0.02, 0.13, 0.16, 0.0, 0.04, 0.01, 0.05, 0.01, 0.04, 0.06, 0.16, 0.04, 0.23, 0.04, 0.04, 0.12, 0.01, 0.12, 0.0, 0.01, 0.2, 0.13, 0.16, 0.05, 0.01], "other_optical_frequencies_cm-1": [128, 159, 191, 233, 252, 293, 369, 440, 513, 648, 817, 852], "highest_polar_longitudinal_frequency_cm-1": 922}, "measured": ["Measured: refractive index 1.566 (at 589 nm)."], "ground_state": {"method": "r²SCAN", "program": "dft", "energy_above_hull_meV_per_atom": 0, "magnetic_order": "none"}, "notes_on_the_results": {"notes": ["Of the 3.03 that the ions add to the mean permittivity, 0.58 comes from the vibration at 202 cm⁻¹ (kinetic energy 72% Na, 18% O and 10% Al) and 0.42 from that at 222 cm⁻¹ (73% Na, 14% O and 13% Al). The polar vibrations' mean frequency, weighted by what each adds and taken over inverse squares, is 284 cm⁻¹.", "The lowest optical vibration's kinetic energy is 48% O, 33% Na and 19% Al, and the highest one's 77% O and 23% Al."]}, "run_times": {"this_property": ["r²SCAN DFPT Γ-point phonons, permittivity and Born charges with their ground state (16 atoms, 54 k-points, further k-points of its own for the field's response): 27 s on 16 vCPUs (AMD EPYC)."]}}